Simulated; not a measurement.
{"material": "amorphous Ga₂O₃ on monolayer MoS₂", "family": "amorphous insulators on monolayer channels", "design": {"channel": "MoS2", "host": "Ga", "guest": null, "share": 0.1, "nitrogen": 0}, "what": "one periodic stack of amorphous Ga₂O₃ and monolayer MoS₂, with two interfaces", "formula": "Ga54Mo12H8O85S24", "method": "A stack is periodic, with one perfect trigonal prismatic sheet of 12 formula units between the two faces of a film of the insulator. The film was melted and quenched alone by the learned potential PET-MAD, with every mass set to 25 u, and four hydrogens on each face, which extra anions balance (two H₂O in an oxide). Restraints kept it within 21 Å, the anions apart, and each hydrogen on an anion near its face. That potential, with D3's dispersion, laid the sheet on the film and set the stack's height. Then r²SCAN+rVV10 relaxed its atoms for up to about eight steps at Γ, and r²SCAN at one other k-point lined up the sheet and the film's middle by the potentials at their atoms. The insulator's edges are medians over 6 cells of the glass alone, which PET-MAD quenched and r²SCAN relaxed. They are from PBE0 with 1/ε∞ of exact exchange, in one snapshot of PET-MAD's zero-point and 300 K vibrations. The sheet is cut from the 2H crystal, as r²SCAN+rVV10 relaxes that. Its edges are the free sheet's in HSE06, each moved as spin–orbit coupling moves r²SCAN's. The code is our DFT code, but for the crystal, the spin–orbit shifts and the glass's ε∞, which are VASP's.", "check_against_measurements": {"summary": "This method failed its check, against 20 barriers for holes by photoemission on MoS₂ and WS₂ of one or more layers. A change of insulator was 1.31 eV off (root mean square), where 0.5 was allowed and predicting no change gives 1.28. The values were 1.0 eV off, and the worst, one each of TiO₂ and ZnO, 2.5 eV. Three changes of channel on silica were 0.95 eV off, against 0.57. Six conduction edges by internal photoemission were from 0.4 eV too low to 1.4 eV too high. These figures are from before hydrogen was tethered to the anions in the melt. The channel's gap, which the barrier for electrons subtracts, is unchecked, as are the density, the permittivity and the bonds.", "properties": {}}, "caveats": ["The barriers rest on the dipoles of the film's faces, which the potential and the assumed amount of hydrogen set, and the standard errors leave that out. The potential feels no long-range field, and nothing keeps a film unpolarised. So a stack's barriers are for the film's middle, between faces whose own can differ by 2 eV. An insulator that is grown on a sheet may meet it quite differently, and its screening of the sheet's gap isn't included.", "A stack has a gap if r²SCAN gives it over 0.3 eV at its one k-point. The others are averaged in, and the mean is unsound if they are the majority.", "By our own rule, a cell is partly crystallised if its cations' strongest Bragg peak is over half a perfect crystal's. Glassy ones have 0.15 to 0.4 of it, and some lie between.", "The hybrid's gaps of these glasses can miss those of real films by about 2 eV either way. Silica's is 9.9 eV against a measured 8.9 (Afanas'ev and Stesmans, 2000).", "The quick quench leaves defects in some films, such as molecules of water, or silicon with under four anions."], "this_stack": {"electron_barrier_ev": -0.636, "hole_barrier_ev": 3.233, "r2scan_gap_at_one_k_point_ev": 1.354}, "mean_of_all_stacks": {"electron_barrier_ev": 0.221, "hole_barrier_ev": 2.376, "percent_with_a_gap": 100.0}, "partly_crystallised": false, "strongest_bragg_peak_of_the_cations": 0.192, "closest_pair_across_without_hydrogen": {"atoms": "S–O", "angstrom": 2.96}, "hydrogens_on_no_anion": 0, "oxygens_with_two_or_more_hydrogens": 0, "quench_ps": 15.0, "structure_from_learned_potential": {"lattice_angstrom": [[11.0, 0.0, 0.0], [-5.5, 9.526, 0.0], [0.0, 0.0, 25.759]], "sites_fractional": [["Mo", 0.1895, 0.6597, 0.0593], ["S", 0.8574, 0.3259, 0.9995], ["S", 0.8543, 0.3265, 0.1185], ["Mo", 0.3551, 0.9914, 0.0595], ["S", 0.0227, 0.6596, 0.9989], ["S", 0.0229, 0.6603, 0.1195], ["Mo", 0.1896, 0.159, 0.0595], ["S", 0.8555, 0.8253, 0.9987], ["S", 0.8572, 0.8272, 0.1196], ["Mo", 0.3559, 0.4941, 0.06], ["S", 0.0245, 0.1596, 0.999], ["S", 0.0228, 0.1589, 0.1197], ["Mo", 0.522, 0.8256, 0.0595], ["S", 0.1901, 0.4934, 0.9991], ["S", 0.1884, 0.4935, 0.1202], ["Mo", 0.5215, 0.3255, 0.06], ["S", 0.1899, 0.9928, 0.9989], ["S", 0.1884, 0.9917, 0.1198], ["Mo", 0.6886, 0.6599, 0.06], ["S", 0.3562, 0.3278, 0.9997], ["S", 0.3551, 0.3267, 0.1203], ["Mo", 0.8565, 0.9925, 0.0589], ["S", 0.5228, 0.6596, 0.9997], ["S", 0.5221, 0.6605, 0.1204], ["Mo", 0.6882, 0.1582, 0.059], ["S", 0.356, 0.826, 0.999], ["S", 0.3555, 0.8255, 0.1199], ["Mo", 0.8557, 0.4933, 0.0593], ["S", 0.5216, 0.159, 0.9994], ["S", 0.5217, 0.1584, 0.1197], ["Mo", 0.0227, 0.8262, 0.059], ["S", 0.6878, 0.492, 0.0001], ["S", 0.689, 0.4931, 0.1202], ["Mo", 0.0238, 0.3262, 0.0595], ["S", 0.6889, 0.9921, 0.9987], ["S", 0.6898, 0.9923, 0.1193], ["O", 0.0857, 0.4753, 0.6287], ["O", 0.5113, 0.5028, 0.5977], ["O", 0.6971, 0.3964, 0.3568], ["O", 0.4764, 0.6251, 0.8807], ["O", 0.4092, 0.7976, 0.4786], ["O", 0.0253, 0.0877, 0.788], ["O", 0.2433, 0.383, 0.3678], ["O", 0.9613, 0.4429, 0.4097], ["Ga", 0.994, 0.667, 0.7414], ["O", 0.5875, 0.7784, 0.6279], ["O", 0.7377, 0.6881, 0.3342], ["Ga", 0.4574, 0.8428, 0.6155], ["O", 0.9816, 0.3538, 0.3238], ["O", 0.6934, 0.9333, 0.4404], ["Ga", 0.7493, 0.9548, 0.6157], ["O", 0.279, 0.4631, 0.7882], ["Ga", 0.9684, 0.2973, 0.6574], ["O", 0.1051, 0.6984, 0.5722], ["Ga", 0.7634, 0.8689, 0.4942], ["Ga", 0.238, 0.2557, 0.5277], ["O", 0.9398, 0.3892, 0.8133], ["Ga", 0.6182, 0.5048, 0.3521], ["Ga", 0.645, 0.5087, 0.7512], ["Ga", 0.7719, 0.8063, 0.7812], ["O", 0.9605, 0.9119, 0.2787], ["O", 0.3715, 0.4384, 0.5061], ["Ga", 0.1244, 0.4925, 0.7959], ["O", 0.5314, 0.5017, 0.4159], ["O", 0.3701, 0.9112, 0.3891], ["O", 0.4498, 0.3706, 0.7193], ["O", 0.6752, 0.1114, 0.2303], ["O", 0.1552, 0.2464, 0.2757], ["Ga", 0.4309, 0.6392, 0.8145], ["Ga", 0.3688, 0.0803, 0.5797], ["Ga", 0.9472, 0.1036, 0.7249], ["Ga", 0.0129, 0.7964, 0.444], ["Ga", 0.2616, 0.7451, 0.5292], ["O", 0.4686, 0.3824, 0.3068], ["Ga", 0.6646, 0.5532, 0.4685], ["O", 0.5331, 0.2329, 0.6064], ["O", 0.8552, 0.6206, 0.4583], ["Ga", 0.488, 0.2234, 0.4746], ["O", 0.1683, 0.8308, 0.7645], ["Ga", 0.9473, 0.4966, 0.5889], ["Ga", 0.056, 0.3434, 0.2607], ["O", 0.7308, 0.3226, 0.8942], ["O", 0.8782, 0.87, 0.6077], ["O", 0.3019, 0.7832, 0.66], ["O", 0.9247, 0.7876, 0.7706], ["Ga", 0.1602, 0.8096, 0.6311], ["O", 0.1702, 0.9825, 0.4358], ["O", 0.7576, 0.9397, 0.7373], ["O", 0.9284, 0.1773, 0.8919], ["O", 0.3627, 0.6744, 0.5698], ["O", 0.1046, 0.5694, 0.7337], ["Ga", 0.2894, 0.3849, 0.7256], ["O", 0.568, 0.1101, 0.4684], ["O", 0.9359, 0.4254, 0.5252], ["Ga", 0.0649, 0.0718, 0.4332], ["Ga", 0.7785, 0.0207, 0.3777], ["O", 0.9992, 0.717, 0.6701], ["Ga", 0.3249, 0.6793, 0.2923], ["Ga", 0.2929, 0.7286, 0.4193], ["Ga", 0.2153, 0.592, 0.6759], ["O", 0.8621, 0.2293, 0.7193], ["O", 0.8156, 0.4991, 0.7448], ["Ga", 0.3223, 0.4235, 0.3011], ["Ga", 0.326, 0.4346, 0.4344], ["Ga", 0.4663, 0.5972, 0.5462], ["Ga", 0.8299, 0.3497, 0.3575], ["O", 0.6988, 0.1488, 0.8101], ["O", 0.0917, 0.0099, 0.8778], ["O", 0.2392, 0.5426, 0.4395], ["O", 0.1673, 0.2434, 0.4612], ["O", 0.1341, 0.7143, 0.4654], ["Ga", 0.6423, 0.7586, 0.2935], ["O", 0.7342, 0.1617, 0.381], ["Ga", 0.074, 0.0773, 0.3078], ["O", 0.2088, 0.9918, 0.6189], ["O", 0.5994, 0.2097, 0.7174], ["Ga", 0.5843, 0.3637, 0.871], ["O", 0.1131, 0.2873, 0.7013], ["Ga", 0.1223, 0.4618, 0.3762], ["O", 0.4759, 0.8298, 0.7923], ["O", 0.6906, 0.7717, 0.2266], ["Ga", 0.964, 0.5275, 0.47], ["Ga", 0.9246, 0.7492, 0.3102], ["Ga", 0.4314, 0.2123, 0.331], ["O", 0.3611, 0.5554, 0.6868], ["O", 0.8001, 0.5502, 0.5943], ["O", 0.3435, 0.1612, 0.5213], ["O", 0.6404, 0.6808, 0.5085], ["O", 0.9412, 0.2771, 0.2077], ["O", 0.911, 0.1044, 0.6422], ["Ga", 0.5329, 0.6078, 0.6584], ["O", 0.1455, 0.1974, 0.5859], ["O", 0.2328, 0.5027, 0.2603], ["O", 0.0516, 0.0116, 0.6979], ["O", 0.6135, 0.0162, 0.634], ["O", 0.2909, 0.1075, 0.7845], ["O", 0.5172, 0.1099, 0.3199], ["Ga", 0.4578, 0.2216, 0.7526], ["Ga", 0.0553, 0.043, 0.6274], ["O", 0.666, 0.9292, 0.3205], ["O", 0.4156, 0.2334, 0.8936], ["O", 0.2406, 0.0766, 0.328], ["O", 0.3946, 0.9293, 0.5625], ["Ga", 0.2971, 0.8187, 0.8072], ["Ga", 0.6649, 0.973, 0.7932], ["Ga", 0.7818, 0.3105, 0.7595], ["O", 0.2208, 0.6498, 0.3524], ["O", 0.5993, 0.6385, 0.7814], ["Ga", 0.5751, 0.9597, 0.493], ["O", 0.4515, 0.2018, 0.4045], ["O", 0.6782, 0.5463, 0.8876], ["Ga", 0.2217, 0.9373, 0.3725], ["O", 0.9352, 0.9103, 0.472], ["O", 0.5908, 0.3515, 0.7986], ["O", 0.3998, 0.8417, 0.2598], ["O", 0.3299, 0.95, 0.8594], ["Ga", 0.9587, 0.0517, 0.8563], ["O", 0.7669, 0.912, 0.8379], ["O", 0.6128, 0.3923, 0.5069], ["O", 0.461, 0.6264, 0.3112], ["O", 0.9675, 0.0649, 0.3727], ["O", 0.0365, 0.7877, 0.3699], ["Ga", 0.0994, 0.9687, 0.7625], ["O", 0.242, 0.6466, 0.8355], ["O", 0.6927, 0.6234, 0.6866], ["Ga", 0.5593, 0.9935, 0.2793], ["O", 0.703, 0.9554, 0.5415], ["O", 0.8236, 0.3221, 0.6263], ["Ga", 0.2736, 0.0934, 0.86], ["Ga", 0.6162, 0.4161, 0.58], ["Ga", 0.651, 0.1932, 0.6503], ["O", 0.9385, 0.6113, 0.2781], ["Ga", 0.8345, 0.2491, 0.8617], ["Ga", 0.8399, 0.702, 0.6386], ["Ga", 0.5413, 0.0905, 0.3931], ["H", 0.7898, 0.8399, 0.2255], ["H", 0.6227, 0.1202, 0.202], ["H", 0.9004, 0.5933, 0.2435], ["H", 0.8427, 0.2158, 0.2184], ["H", 0.7901, 0.4011, 0.9164], ["H", 0.6136, 0.583, 0.8889], ["H", 0.3627, 0.9337, 0.892], ["H", 0.3982, 0.604, 0.903]]}, "structure_after_r2scan": {"lattice_angstrom": [[11.0, 0.0, 0.0], [-5.5, 9.526, 0.0], [0.0, 0.0, 25.759]], "sites_fractional": [["Mo", 0.2524, 0.7466, 0.0551], ["S", 0.9199, 0.4142, 0.9951], ["S", 0.9204, 0.4144, 0.1157], ["Mo", 0.4179, 0.079, 0.0561], ["S", 0.0855, 0.7473, 0.9947], ["S", 0.0866, 0.7471, 0.1162], ["Mo", 0.2534, 0.2469, 0.0556], ["S", 0.9187, 0.9133, 0.9945], ["S", 0.9188, 0.9145, 0.1162], ["Mo", 0.4202, 0.5807, 0.0554], ["S", 0.088, 0.247, 0.9946], ["S", 0.0868, 0.2469, 0.1157], ["Mo", 0.5859, 0.9133, 0.0546], ["S", 0.2535, 0.58, 0.9945], ["S", 0.2527, 0.5801, 0.1158], ["Mo", 0.5861, 0.4137, 0.0567], ["S", 0.2518, 0.0791, 0.9953], ["S", 0.2515, 0.0796, 0.1166], ["Mo", 0.7525, 0.7474, 0.0557], ["S", 0.4207, 0.4135, 0.9951], ["S", 0.419, 0.4143, 0.1167], ["Mo", 0.9197, 0.0807, 0.0549], ["S", 0.587, 0.7467, 0.9945], ["S", 0.5855, 0.748, 0.1157], ["Mo", 0.7527, 0.2465, 0.0557], ["S", 0.4185, 0.9139, 0.9944], ["S", 0.4195, 0.9121, 0.116], ["Mo", 0.9198, 0.5809, 0.0557], ["S", 0.5836, 0.2458, 0.9967], ["S", 0.5859, 0.2451, 0.1171], ["Mo", 0.0851, 0.9134, 0.0556], ["S", 0.7524, 0.5797, 0.996], ["S", 0.7537, 0.5814, 0.1169], ["Mo", 0.0868, 0.4132, 0.0552], ["S", 0.7523, 0.0807, 0.9944], ["S", 0.7527, 0.0789, 0.1152], ["O", 0.0706, 0.4555, 0.63], ["O", 0.4985, 0.4832, 0.5987], ["O", 0.678, 0.3749, 0.3636], ["O", 0.4692, 0.6101, 0.8811], ["O", 0.3922, 0.7771, 0.4791], ["O", 0.0151, 0.0694, 0.7883], ["O", 0.2233, 0.3594, 0.3694], ["O", 0.9424, 0.4191, 0.411], ["Ga", 0.9818, 0.6476, 0.7428], ["O", 0.5732, 0.7577, 0.6298], ["O", 0.7151, 0.6643, 0.3386], ["Ga", 0.444, 0.8226, 0.6166], ["O", 0.9621, 0.3314, 0.3244], ["O", 0.6749, 0.913, 0.4415], ["Ga", 0.7347, 0.9338, 0.6171], ["O", 0.2682, 0.4446, 0.7885], ["Ga", 0.9543, 0.2767, 0.6583], ["O", 0.0914, 0.6776, 0.5729], ["Ga", 0.7439, 0.8472, 0.4948], ["Ga", 0.2219, 0.2343, 0.529], ["O", 0.9294, 0.3698, 0.8131], ["Ga", 0.5962, 0.479, 0.3542], ["Ga", 0.6332, 0.489, 0.7526], ["Ga", 0.759, 0.7858, 0.7819], ["O", 0.9363, 0.8843, 0.2817], ["O", 0.3519, 0.4173, 0.508], ["Ga", 0.1139, 0.4741, 0.797], ["O", 0.5096, 0.4771, 0.4181], ["O", 0.3511, 0.8887, 0.39], ["O", 0.4371, 0.3507, 0.7202], ["O", 0.6551, 0.0865, 0.2311], ["O", 0.1339, 0.2221, 0.2772], ["Ga", 0.4193, 0.6205, 0.8155], ["Ga", 0.3545, 0.0598, 0.5805], ["Ga", 0.9353, 0.0841, 0.7258], ["Ga", 0.9948, 0.775, 0.4463], ["Ga", 0.2477, 0.7253, 0.5302], ["O", 0.4479, 0.3584, 0.3088], ["Ga", 0.6468, 0.5304, 0.4695], ["O", 0.5182, 0.2122, 0.6076], ["O", 0.8373, 0.599, 0.4602], ["Ga", 0.4695, 0.2019, 0.4749], ["O", 0.1566, 0.8112, 0.7656], ["Ga", 0.9321, 0.475, 0.5898], ["Ga", 0.0341, 0.3185, 0.2606], ["O", 0.7288, 0.3113, 0.8931], ["O", 0.8638, 0.8486, 0.6087], ["O", 0.2879, 0.7626, 0.6605], ["O", 0.9122, 0.7678, 0.771], ["Ga", 0.1456, 0.7879, 0.6321], ["O", 0.1519, 0.9608, 0.4368], ["O", 0.7467, 0.9205, 0.7379], ["O", 0.9255, 0.1611, 0.8906], ["O", 0.3493, 0.6551, 0.5706], ["O", 0.0931, 0.551, 0.7348], ["Ga", 0.2762, 0.364, 0.7264], ["O", 0.5497, 0.0892, 0.4688], ["O", 0.9181, 0.4041, 0.526], ["Ga", 0.0464, 0.0498, 0.4342], ["Ga", 0.7589, 0.9997, 0.3785], ["O", 0.9851, 0.6952, 0.671], ["Ga", 0.3038, 0.6545, 0.2936], ["Ga", 0.2745, 0.706, 0.4202], ["Ga", 0.202, 0.5717, 0.677], ["O", 0.8484, 0.2087, 0.7199], ["O", 0.8038, 0.4793, 0.7453], ["Ga", 0.3013, 0.3995, 0.3024], ["Ga", 0.3068, 0.4123, 0.436], ["Ga", 0.4508, 0.5756, 0.5475], ["Ga", 0.812, 0.3301, 0.3581], ["O", 0.6888, 0.13, 0.8113], ["O", 0.0821, 0.9848, 0.8752], ["O", 0.2207, 0.5206, 0.441], ["O", 0.1507, 0.2207, 0.4625], ["O", 0.1165, 0.693, 0.4665], ["Ga", 0.6219, 0.7347, 0.2964], ["O", 0.7148, 0.1405, 0.381], ["Ga", 0.0514, 0.0522, 0.3086], ["O", 0.1938, 0.9693, 0.619], ["O", 0.5865, 0.1889, 0.7181], ["Ga", 0.5783, 0.3474, 0.8717], ["O", 0.0998, 0.2672, 0.7017], ["Ga", 0.1025, 0.4379, 0.3773], ["O", 0.4656, 0.8111, 0.792], ["O", 0.665, 0.7377, 0.2296], ["Ga", 0.9468, 0.5062, 0.4707], ["Ga", 0.9003, 0.7226, 0.3138], ["Ga", 0.406, 0.1861, 0.3317], ["O", 0.3464, 0.5332, 0.6868], ["O", 0.7857, 0.5291, 0.5952], ["O", 0.3266, 0.1392, 0.5223], ["O", 0.6225, 0.659, 0.5088], ["O", 0.9217, 0.2521, 0.207], ["O", 0.8974, 0.0838, 0.6426], ["Ga", 0.5197, 0.587, 0.6599], ["O", 0.1324, 0.1762, 0.5877], ["O", 0.2107, 0.4783, 0.2622], ["O", 0.0394, 0.9915, 0.6988], ["O", 0.5995, 0.9959, 0.635], ["O", 0.2802, 0.0876, 0.7852], ["O", 0.4967, 0.0886, 0.3201], ["Ga", 0.4462, 0.2022, 0.7535], ["Ga", 0.0408, 0.021, 0.6285], ["O", 0.645, 0.9064, 0.3216], ["O", 0.4074, 0.2191, 0.8932], ["O", 0.2169, 0.0504, 0.3293], ["O", 0.3824, 0.9102, 0.5628], ["Ga", 0.2877, 0.8011, 0.808], ["Ga", 0.6544, 0.9542, 0.7939], ["Ga", 0.7702, 0.2912, 0.7608], ["O", 0.2001, 0.6259, 0.3539], ["O", 0.5857, 0.6191, 0.781], ["Ga", 0.5573, 0.94, 0.4945], ["O", 0.4281, 0.1766, 0.4052], ["O", 0.6695, 0.5317, 0.8841], ["Ga", 0.2013, 0.9126, 0.3738], ["O", 0.9165, 0.8891, 0.4733], ["O", 0.5803, 0.3314, 0.7989], ["O", 0.3754, 0.8182, 0.2623], ["O", 0.3243, 0.9334, 0.8601], ["Ga", 0.9495, 0.0303, 0.8568], ["O", 0.7567, 0.8931, 0.8385], ["O", 0.5944, 0.3699, 0.5081], ["O", 0.4393, 0.6026, 0.3134], ["O", 0.9475, 0.0431, 0.3742], ["O", 0.016, 0.7632, 0.3723], ["Ga", 0.0882, 0.9495, 0.764], ["O", 0.2323, 0.6289, 0.8359], ["O", 0.6793, 0.6013, 0.6873], ["Ga", 0.5371, 0.97, 0.2798], ["O", 0.6844, 0.9325, 0.5428], ["O", 0.809, 0.3003, 0.6267], ["Ga", 0.2662, 0.0749, 0.8613], ["Ga", 0.6015, 0.3951, 0.581], ["Ga", 0.6371, 0.1728, 0.6512], ["O", 0.904, 0.5753, 0.2846], ["Ga", 0.8276, 0.2309, 0.8622], ["Ga", 0.8262, 0.6809, 0.6396], ["Ga", 0.5221, 0.0694, 0.3933], ["H", 0.7626, 0.8076, 0.2248], ["H", 0.6069, 0.0854, 0.1996], ["H", 0.8719, 0.5579, 0.2491], ["H", 0.8229, 0.189, 0.217], ["H", 0.7908, 0.3903, 0.9148], ["H", 0.6037, 0.5666, 0.8881], ["H", 0.3652, 0.9219, 0.8916], ["H", 0.3939, 0.5927, 0.9046]]}, "definitions": "The barrier for holes is the channel's valence edge less the insulator's, and that for electrons is the insulator's conduction edge less the channel's. By our own rule, the glass's valence edge passes over one filled level for every 20 anions, which in oxides usually puts it 0.2 to 0.7 eV under the highest, and with nitrogen can put it further. Its conduction edge passes over up to as many empty levels that are spread over fewer than ten atoms.", "run_times": ["r²SCAN and HSE06 on the channel in our DFT code, 2 runs (3 to 12 atoms): 8 to 30 s each on 16 vCPUs (AMD EPYC, Intel Xeon).", "melt, quench and vibrations of the glass with PET-MAD, 6 runs (125 atoms): 2,142 to 2,286 s each on 4 vCPUs (AMD EPYC).", "r²SCAN relaxation of the glass in our DFT code, 6 runs (125 atoms): 135 to 645 s each on 16 vCPUs (AMD EPYC, Intel Xeon).", "levels of the glass in our DFT code, once with HSE06 and twice with dielectric-dependent PBE0, 6 runs (125 atoms): 434 to 827 s each on 16 vCPUs (AMD EPYC).", "melt and quench of the film with PET-MAD, 16 runs (147 atoms): 1,385 to 2,966 s each on 4 vCPUs (AMD EPYC, Intel Xeon).", "relaxation of the sheet on the film with PET-MAD and D3, 16 runs (183 atoms): 419 to 687 s each on 4 vCPUs (AMD EPYC).", "r²SCAN+rVV10 relaxation of the stack in our DFT code, 15 runs (183 atoms): 72 to 253 s each on 16 vCPUs (AMD EPYC, Intel Xeon).", "r²SCAN+rVV10 relaxation of the stack in our DFT code, with no result as it stopped with an error, 2 runs: 187 to 217 s each on 16 vCPUs (AMD EPYC)."]}